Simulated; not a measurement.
{"formula": "Zr2Zn16In", "space_group": "R3m", "property": "optical response and colour of a metal", "method": {"name": "r²SCAN", "program": "dft", "known_error": "In our tests on 21 metals, its reflectance near 633 nm missed the measured one by 4 percentage points in the median, but by 19 to 28 in copper, TiN and AuAl₂, and in an earlier test by 38 in VN."}, "notes": ["The spectrum is that of independent particles, without local fields or spin–orbit coupling. The free electrons' damping isn't calculated, but taken as 0.1 eV. The transitions between bands are smeared by 0.1 eV, and their lifetimes, which would smooth peaks and dips, are left out.", "A reflectance is a flat surface's at normal incidence, and the colour is that of its mirror reflection in daylight. They and ε are means over polarisations. The film is free-standing and has that mean ε, and the sunlight is AM1.5G. The sphere is far smaller than the wavelength, and a value for a range is a mean over photon energy. The dip is the lowest clear local minimum from 390 to 750 nm, and its place is only rough.", "The lowest plasmon is taken as the first energy at which ε₁ rises through zero with an ε₂ under 2, or under 5 if that zero is sharp. The strongest peak of energy loss can lie far higher. Over 8 eV ε₁ often grazes zero, so the plasmon can be many eV wide, and another zero could have counted. Its energy hasn't been tested against measurement."], "structure": {"cell": {"a": 8.83, "c": 12.809}, "sites": [["Zr", "3a", 0, 0, 0], ["Zr", "3a", 0, 0, 0.3217], ["Zn", "3a", 0, 0, 0.5499], ["Zn", "9b", 0.1615, 0.8385, 0.1455], ["Zn", "9b", 0.1612, 0.8388, 0.491], ["Zn", "9b", 0.1771, 0.8229, 0.837], ["Zn", "18c", 0.0007, 0.3127, 0.6575], ["In", "3a", 0, 0, 0.758]], "relaxed_in": "r²SCAN", "starting_structure": "a calculated one from the Alexandria database"}, "values": {"unscreened_plasma_energy_of_free_electrons_eV": 3.89, "least_unscreened_plasma_energy_over_polarisations_eV": 3.76, "polarisation_of_plasmon_and_onset": "none, as they are those of the mean ε", "lowest_plasmon_eV": 13.24, "interband_onset_eV": null, "reflectance_percent": {"450 nm": 60, "550 nm": 55, "633 nm": 57, "650 nm": 57}, "permittivity_at_633_nm": {"ε1": 7.6, "ε2": 31}, "dip_in_reflectance": {"wavelength_nm": 530, "reflectance_percent": 54}, "interband_ε2": {"0.5 eV": 47, "0.75 eV": 42, "1 eV": 32, "1.25 eV": 29, "1.5 eV": 29, "2 eV": 31, "3 eV": 34, "5 eV": 6.2}, "colour_CIELAB": {"L*": 79, "a*": 4, "b*": -4, "C*": 5}, "sunlight_absorbed_by_an_opaque_piece_percent": 41, "daylight_through_a_10_nm_film_percent": 15, "width_of_hyperbolic_range_eV": 0.0, "absorption_of_a_small_sphere_in_water_um2_per_um3": {"400 to 700 nm": 7.7, "700 to 1350 nm": 4.0}, "mean_interband_ε2_from_800_to_2500_nm": 35}, "ground_state": {"method": "r²SCAN", "program": "dft", "energy_above_hull_meV_per_atom": 27, "magnetic_order": "none"}, "notes_on_the_results": {"notes": ["The free electrons' plasma energy is 3.89 eV (3.8 across c and 4.1 along c). The mean ε₁ first rises through zero at 0.92 eV, but with an ε₂ of 38 that is too damped to count as a plasmon. The lowest zero that is sharp, or has little loss, is the plasmon at 13.24 eV.", "Up to 8 eV, the mean ε₂ of the transitions between bands has a local peak of 36 at 2.9 eV. It is already over 1 at 0.3 eV, the lowest energy that is looked at, so no onset is given. A clear window, in which it stays under 1 just above the plasmon, is looked for only where the plasmon lies under 5 eV.", "The absorption of a small sphere of it in water has no strong, clear peak between 0.5 and 5 eV, but rises to 41 μm² per μm³ by 5 eV. The sphere's plasmon needs ε₁ near −3.5 and a small ε₂.", "From 0.72 eV to 0.98 eV, ε₁ is negative for one polarisation and positive for another, and that is the widest of several such stretches. But to count as hyperbolic it has to be larger in size than ε₂ in both, and no such range is 0.05 eV wide. Within that stretch it comes nearest at 0.84 eV, where ε is 3.5 + 46i across c and −8.4 + 34i along c."]}, "run_times": {"this_property": ["r²SCAN single point with independent-particle optics (19 atoms, 200 k-points, 214 bands, k·p interpolation between the k-points): 5.8 min on 4 vCPUs (Intel Xeon)."]}}